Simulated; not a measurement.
{"formula": "AgGaS2", "space_group": "Pna2_1", "property": "point defect", "of": {"defect": "interstitial Ga"}, "method": {"name": "r²SCAN supercell at one k-point, searched from several starting structures in PBEsol, corrected for its size, and set against HSE06's band edges", "program": "VASP 6.6.1, with our DFT code for the band edges and the permittivity, and pydefect 0.10.1 for the correction"}, "notes": ["Charges from +3 to +1 were calculated, in a supercell of 64 atoms whose images lie 12.3 Å apart. There, at one mean-value k-point, away from Γ, VASP relaxed 20 defect structures with PBEsol, and then, with r²SCAN, the best at each charge that the defect held. A relaxation stops, often at its first step in the second functional, once it is predicted to gain under 4 meV more in the first or 8 meV in the second, and that gain is counted. One that runs out of steps may have up to 50 meV left. The size correction (after Kumagai and Oba) uses a static permittivity of 8.7 to 9.1 by axis.", "The remaining notes are on the crystal's structure and ground state.", "r²SCAN puts Cu's and Ag's filled d levels too high, so such a compound's gap is typically 0.6 to 1.1 eV too narrow, and can close."], "caution": "Some of these results are doubtful; see the notes after them.", "structure": {"cell": {"a": 6.631, "b": 8.043, "c": 6.478}, "sites": [["Ag", "4a", 0.0856, 0.1263, 0], ["Ga", "4a", 0.0689, 0.6261, 0.008], ["S", "4a", 0.0589, 0.6083, 0.6545], ["S", "4a", 0.1001, 0.1404, 0.6097]], "relaxed_in": "r²SCAN", "starting_structure": "a guess, made by putting other elements into another crystal's structure, and relaxing or resizing it with learned potentials"}, "values": {"host_band_gap_eV": 2.38, "stable_charges": null, "transition_levels": [{"charges": "+3/+1", "above_valence_band_eV": 0.82, "below_conduction_band_eV": 1.56}], "formation_energy_with_fermi_level_at_valence_band_top_eV": {"+3": -0.86, "+2": 0.21, "+1": 0.79}, "formation_energy_with_fermi_level_in_mid_gap_eV": 1.98, "growth_for_these_energies": {"favours_the_defect": "most", "chemical_potentials_from_elements_at_0_K_eV": {"Ga": -0.58}, "in_equilibrium_with": ["elemental Ag", "solid GaS from the Materials Project"]}, "opposite_growth": {"chemical_potentials_from_elements_at_0_K_eV": {"Ga": -2.28}, "in_equilibrium_with": ["solid AgS₂ (structure by analogy)"], "adds_to_formation_energy_eV": 1.7}}, "ground_state": {"method": "r²SCAN", "program": "our DFT code", "energy_above_hull_meV_per_atom": 0, "magnetic_order": "none"}, "notes_on_the_results": {"notes": ["Aligned by the mean electrostatic potential, HSE06's valence-band top lies 0.48 eV below r²SCAN's, and its conduction-band bottom 0.22 eV above r²SCAN's, whose gap is 1.68 eV with the supercell's settings. Unless it is said below, a deep level stays put while those edges move, so its depth changes by that edge's shift.", "The level (+3/+1) takes more than one electron at once (negative U), and there the charge +2 lies 0.25 eV higher.", "At a charge of +3, it has 4 S at 2.32 to 2.35 Å, and one Ag atom has moved 4.2 Å away from it. At a charge of +1, it has 6 S at 2.68 to 3.10 Å, 3 Ag at 2.69 to 3.10 Å and 1 Ga at 2.90 Å, and one Ag atom has moved 1.0 Å away from it.", "From its element at 0 K, whatever else that would form, it costs 0.58 eV less.", "At a charge of +3 the defect can capture an electron from the conduction-band bottom, which frees 1.31 eV. Its luminescence isn't settled, since the defect has no clear centre, which the size correction needs for a change of charge with the atoms held, so these numbers are only for information. The atoms then move, and give 0.61 eV to phonons, so the emission peaks at 0.70 eV. Of that relaxation, 0.15 eV is the correction for the cell's size, mostly for the ions' polarisation beyond it. The motion and its forces are only those within the cell. By the forces that set off that motion, the phonons' mean energy is 24 meV, and so the Huang–Rhys factor is 26. That makes the band 0.29 eV wide at half its height in the cold, and 0.43 eV at 300 K. The two states' parabolas cross 0.20 eV up, which is the classical barrier to capture without light. Any error in HSE06's gap passes into these energies. This capture is at the level (+3/+2), 1.07 eV above the valence-band top and 1.31 eV below the conduction-band bottom. That isn't among the levels above, since the state at a charge of +2 misses being stable by 0.25 eV where it comes nearest. In that state, with one unpaired electron and 41% of the atoms' spin on one Ga, it has 4 S at 2.47 to 2.54 Å, and one Ag atom has moved 4.1 Å away from it. Stiff modes rule the phonons' mean energy, so the Huang–Rhys factor is a lower bound. In our tests in GaN, this method's emission peaks were 0.15 to 0.9 eV too low.", "No run was made at a negative charge, since the search stops where PBEsol shows no level of the defect's own for more electrons, so such a state isn't ruled out. At charges of +3 and +1, nine of the structures began with this Ga exchanged with a nearby Ag, or in a further void, between cations. Low-lying results were relaxed at neighbouring charges too. The promising ones were relaxed with r²SCAN too, and were to count only where they lay over 0.05 eV below the best other structure. In VASP's runs with r²SCAN, those led to a lower structure than the rest of the search did, by 0.83 eV at +3 and 0.09 eV at +2. At +3 and +2 this Ga has taken the place of one Ag, and lies 0.09 to 0.15 Å from that site. So the defect is there really Ga on Ag's site, with an interstitial Ag 4.16 to 4.20 Å away. At +3 that Ag has 3 S at 2.37 to 2.71 Å and 2 Ag at 2.79 Å. No barrier between the forms was calculated, so a higher one may persist, with other levels. Not every stable charge has that form, and a level between two forms holds only in equilibrium, since the atoms have to change places. At +2 a structure with this Ga on Ag's site and one with it as an ordinary interstitial are about equally low, so which of them the defect takes is uncertain. Once this Ga has the site of one Ag, and that atom lies about 4.2 Å away or more, the two are taken as separate defects, and aren't counted here. Those may together cost less.", "Where this defect's charge is +3 or +2, an atom has left its site, or a carrier lies some way off, so the defect has no clear centre. The size correction's point charge is then put at whichever of several places, among the defect's parts, makes the correction largest. One point charge describes so extended a defect only roughly, so those energies and their levels are less sure.", "No charge more negative than +1 was calculated. The defect may rearrange again to take more carriers, so which of those are stable isn't known.", "With the Fermi level near enough to the valence-band top its energy is below zero, so it would form until it had pushed the Fermi level back.", "The size correction reaches 2.0 eV, so the energy at a charge of +3 is less sure. Each charge's spin was chosen at a k-point that splits degenerate levels, and in PBEsol unless another came close there, so a higher one may be the true one. Only its likeliest places were calculated, so a lower one may have been missed. Only the nearest neighbours are listed, so longer bonds may be left out.", "Another form of this crystal is 3 meV per atom lower, so this one may be unstable to a distortion that this supercell can't hold.", "At some charges this defect may be lower with a carrier that traps itself beside it, since such a trap wasn't sought at every charge. So the values that this is likeliest to change aren't given, and the others are for the structures that were found."], "on_the_method": {"known_error": "This sort of defect wasn't checked systematically, but donors' levels deeper than 0.1 eV were 0.4 eV from measured ones on average, and anion vacancies' 0.6 eV; formation energies were 0.5 eV off for Schottky and Frenkel pairs, nearly all in halides, and a like calculation of neutral oxygen vacancies was 0.8 eV off."}}, "run_times": {"this_property": ["Our DFT code, r²SCAN single point (16 atoms, 36 k-points): 17 s on 4 vCPUs (AMD EPYC).", "Our DFT code, HSE06 single point with band energies (16 atoms, 36 k-points, bands at 1 k-point): 1.8 min on 16 vCPUs (AMD EPYC).", "Our DFT code, r²SCAN single point with band energies (16 atoms, 64 k-points, bands at 4 k-points): 21 s on 4 vCPUs (AMD EPYC).", "Our DFT code, r²SCAN DFPT Γ-point phonons, permittivity and Born charges with their ground state (16 atoms, 48 k-points, further k-points of its own for the field's response): 1.9 min on 16 vCPUs (AMD EPYC).", "pydefect, finite-size charge corrections, 28 runs: 1 to 4 s each on 4 vCPUs, summing to 72 s.", "Its runs, timed or not, include those on the perfect crystal, and any on an element, but not those behind its hull of competing phases."]}}